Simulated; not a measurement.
{"formula": "YAuSb", "space_group": "P3m1", "property": "electric field gradients and quadrupole couplings", "method": {"name": "r²SCAN+rVV10", "program": "dft", "known_error": "These runs use's own PAW data, which differ from the ground state's."}, "notes": ["The gradients are for atoms at rest. Vzz is the tensor's principal value of largest size. A coupling is the size of eQVzz/h, for the isotope's tabulated quadrupole moment Q (Stone, IAEA, INDC(NDS)-0833, 2021).", "Spin–orbit coupling is left out, which can move the gradients at and beside Au and Sb. In our tests it moved some heavy elements' by next to nothing, and Bi's in Bi₂Se₃ by over half."], "caution": "Some of these results are doubtful; see the notes after them.", "structure": {"cell": {"a": 4.471, "c": 4.225}, "sites": [["Y", "1a", 0, 0, 0], ["Au", "1b", "1/3", "2/3", 0.3566], ["Sb", "1c", "2/3", "1/3", 0.5526]], "relaxed_in": "r²SCAN+rVV10", "starting_structure": "a calculated one from the Alexandria database"}, "values": {"sites": {"Y": {"Vzz_1e21_V_per_m2": 3.49, "asymmetry": 0.0}, "Au": {"Vzz_1e21_V_per_m2": 11.1, "asymmetry": 0.0, "Vzz_axis": "along c", "isotope": "197Au", "quadrupole_coupling_size_MHz": 146, "highest_NQR_line_MHz": 73.2}, "Sb": {"Vzz_1e21_V_per_m2": -3.96, "asymmetry": 0.0, "isotope": "121Sb", "quadrupole_coupling_size_MHz": 52.1, "highest_NQR_line_MHz": 15.6}}}, "ground_state": {"method": "r²SCAN+rVV10", "program": "dft", "energy_above_hull_meV_per_atom": 101, "magnetic_order": "none"}, "notes_on_the_results": {"notes": ["By Löwdin's projections in the DFT code, Au's d orbitals hold 9.61 electrons, and dxy + dx²−y² − (dxz + dyz)/2 − dz² is −0.06, with z along the axis of Vzz. These counts move charge from anions to cations, so they compare only between sites with like neighbours, and to about 0.03 electron. A positive imbalance makes Vzz more positive, but uneven p orbitals, which aren't counted, often outweigh it.", "The gradient at Au is less sure than the known error says. Those of linear gold(I) were 11 to 38% too small, and those of square-planar gold(III) up to 1.9 mm/s off, most of all where the measured one is near zero.", "At Y and Sb, a coarser mesh of k-points may change the gradient by up to a quarter, or by 0.04 × 10²¹ V/m² where it is small.", "The remaining notes are on the crystal's structure and ground state.", "Another structure of this formula, one built by analogy in space group P6_3/mmc, lies 84 meV per atom below the crystal."]}, "run_times": {"this_property": ["r²SCAN+rVV10 single point with electric field gradients (3 atoms, 16,875 k-points): 3.1 min on 4 vCPUs (Intel Xeon).", "r²SCAN+rVV10 single point with electric field gradients on a coarser k-mesh as a check (3 atoms, 6,156 k-points): 41 s on 4 vCPUs (Intel Xeon).", "r²SCAN+rVV10 single point (3 atoms, 3,600 k-points): 46 s on 4 vCPUs (Intel Xeon).", "Together these used 18 vCPU-minutes."]}}